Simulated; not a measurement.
{"formula": "CaZn2Ti2O7", "space_group": "Imm2", "property": "band gap", "method": {"name": "HSE06, without phonons or spin–orbit coupling, but for the values that name the coupling", "program": "dft"}, "notes": ["HSE06's band edges were sought on its k-mesh, at points where the ground state's bands lie at or near their edges, and where its own levels pointed to a narrower gap. So a place that symmetry doesn't fix is usually taken from those bands, and is only rough.", "Coordinates of k are in the reciprocal axes of the conventional cell."], "values": {"band_gap_eV": 4.31, "gap_type": "indirect", "valence_top_at": "zone-boundary point k = (0.5, 0.5, 0.5)", "conduction_bottom_at": "zone-boundary point k = (0, 1, 0)", "least_direct_gap_eV": 4.85, "least_direct_gap_at": "near k = (0, 1, 0.33)", "band_gap_with_spin_orbit_eV": 4.31}, "structure": {"cell": {"a": 3.569, "b": 16.103, "c": 4.915}, "sites": [["Ca", "2a", 0, 0, 0], ["Zn", "4d", 0, 0.2799, 0.4422], ["Ti", "4d", 0, 0.389, 0.939], ["O", "2b", 0, 0.5, 0.8087], ["O", "4d", 0, 0.1166, 0.3151], ["O", "4d", 0, 0.2665, 0.8498], ["O", "4d", 0, 0.3985, 0.3032]], "relaxed_in": "r²SCAN", "starting_structure": "a calculated one from the Alexandria database"}, "ground_state": {"method": "r²SCAN", "program": "dft", "energy_above_hull_meV_per_atom": 58, "band_gap_eV": 3.06, "magnetic_order": "none"}, "notes_on_the_results": {"notes": ["Spin–orbit coupling doesn't change the gap in r²SCAN on this structure, and so is taken not to change HSE06's."], "on_the_method": {"known_error": "In our tests on 35 oxides of early transition metals to which it gave over 4 eV, HSE06's gap was always wider than the measured one, mostly an edge of absorption, by 1.0 eV on average."}}, "run_times": {"this_property": ["HSE06 single point with band energies (12 atoms, 48 k-points, bands at 6 k-points): 25 s on 16 vCPUs (AMD EPYC).", "r²SCAN+SOC single point with band energies (12 atoms, 80 k-points, with a search for the band edges over many further k-points): 37 s on 16 vCPUs (Intel Xeon).", "Together these used 17 vCPU-minutes.", "Of these, the runs added for a study of the band edges with spin–orbit coupling (methods run: r²SCAN+SOC) used 9.9 vCPU-minutes.", "A calculation may also rest on runs that weren't added for it."]}}